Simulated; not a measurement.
{"material": "AlN with Mg on 16.7% of the cation sites and Hf on 16.7% of the cation sites, as a (0001) film at +3% biaxial strain", "series": ["AlN with 8 Mg on cation sites and 8 X on cation sites, in a cell of 48 formula units, as a film at +3% strain: the element X changes", "AlN with n Mg on cation sites and n Hf on cation sites, in a cell of 48 formula units, as a film at +3% strain: the number n changes", "AlN with 8 Mg on cation sites and 8 Hf on cation sites, in a cell of 48 formula units, as a film: the strain changes", "AlN with 8 X on cation sites and 8 Hf on cation sites, in a cell of 48 formula units, as a film at +3% strain: the element X changes"], "method": "Plane-wave PAW DFT in our DFT code, with static nuclei, in a neutral periodic cell of 48 formula units, Al32Mg8Hf8N48. Structures were searched with the learned potential PET-MAD, which also proposed the steps, and relaxed on r²SCAN+rVV10's forces at the k-point (¼, ¼, ¼). Values in r²SCAN, PBEsol and LDA are each relaxed again in that functional, on its own lattice, and HSE06's are single points on the r²SCAN+rVV10 structures. Energies, gaps and charges are taken on four k-points that include Γ, after a search for lower electronic states, which also tries spin in the main method, and in the others if the gap is narrow. A gap is between the last filled and the first empty level there, a defect's included. The smooth cutoff is centred at 570 eV, or 510 eV in HSE06. The film is a bulk cell with no surfaces, whose plane is held at this strain from the same composition's stress-free wurtzite phase (positive is tensile). Its height is free. The cations are in one fixed quasi-random arrangement. Coordinations are Hoppe's effective ones, with their weighted bond lengths. The dopants' and vacancies' sites aren't searched again in the reversed state, so it can differ in energy. Uniform reversal is a climbing elastic band on which the columns of atoms along c are held in step. The atoms are otherwise free. A barrier is its top over the starting state. That top wasn't tested for a second unstable direction, so a lower way may lie beside it. The polarisation is half the charge that a reversal moves along c, by Berry phases. Those phases, and the images' and the reversed state's energies, are at (¼, ¼, ¼). The steepest slope is the field along c at which the band's own path would run downhill throughout. Nothing is relaxed in a field, so it only estimates the intrinsic coercive field. Real films switch by nuclei and moving walls, at lower fields. The free path holds no atoms, and its barrier depends on the cell's size. It was searched with PET-MAD, on which its way between the saddles rests. The other methods have only the saddle that is highest in the main one.", "known_errors": ["The checks against measurements give mean differences, for r²SCAN+rVV10 unless another method is named. Our marks were set beforehand. A value's is in brackets, and changes between compositions or stresses have to be within 50% of their size, with 80% going the right way.", "The polarisation, against the remanent one of AlScN, AlBN, AlYN, AlGdN, GaScN and ZnMgO films: 7% off on 15 values (mark 10%); the changes are 37% off; 6 of 6 go the right way. This met our marks.", "The steepest slope of a uniform reversal's energy against its polarisation, in stress-free cells, against alloy films' coercive fields: 4.0 times as large on 9 values (mark 50%). This missed our marks. In clamped AlScN it's 6 times. Films switch by nuclei and moving walls.", "That slope's relative changes, against those of coercive fields: the changes are 39% off; 12 of 14 go the right way. This met our marks.", "Barriers have no measured values. Other dopants weren't checked, nor the effects of vacancies.", "VASP's r²SCAN+rVV10 differs by 1% on 6 barriers (of 228 meV per formula unit on average).", "In undoped crystals, on 24 barriers (of 409 meV per formula unit on average), the differences from the RPA are 3% for r²SCAN+rVV10, 4% for r²SCAN, 8% for PBEsol, 4% for LDA and 2% for HSE06.", "The free path is searched twice, the second time harder, and the lower sound one is kept. ", "Our DFT code warns that the Berry phases' mesh is coarse, but 2×2×4 k-points changed 7 polarisations by 0.2% at most.", "Another quasi-random arrangement of the dopants changed 12 uniform barriers by 4% on average, and 19 meV per formula unit at most."], "starting_state": {"r²SCAN+rVV10": {"a_A": 3.333, "c_A": 4.844, "c_over_a": 1.454, "mean_u": 0.4075, "least_and_most_buckling_of_a_column_A": [0.24, 0.56], "volume_per_cation_site_A3": 23.3, "by_element": {"Al": {"coordination": 3.9, "bond_A": 1.922, "bader_charge_e": 2.49}, "Mg": {"coordination": 4.0, "bond_A": 2.092, "bader_charge_e": 1.7}, "Hf": {"coordination": 4.1, "bond_A": 2.071, "bader_charge_e": 2.35}, "N": {"coordination": 3.8, "bond_A": 1.963, "bader_charge_e": -2.34}}, "mean_stress_in_the_plane_GPa": 8.2}, "gap_eV": {"r²SCAN+rVV10": 2.38, "HSE06": 3.18}}, "uniform_reversal": {"by the layered hexagonal structure": {"motion": "Each buckled layer flattens, and buckles the other way.", "barrier_meV_per_formula_unit": {"r²SCAN+rVV10": 84.2, "r²SCAN": 94.0, "PBEsol": 60.1, "LDA": 53.9, "HSE06": 89.7}, "polarisation_uC_per_cm2": {"r²SCAN+rVV10": 95.0, "r²SCAN": 96.4, "PBEsol": 91.7, "LDA": 91.4}, "steepest_slope_as_a_field_there_and_back_MV_per_cm": {"r²SCAN+rVV10": [11.1, 10.4], "r²SCAN": [11.9, 11.2], "PBEsol": [8.5, 7.9], "LDA": [7.9, 7.3]}, "reversed_state's_energy_meV_per_formula_unit": {"r²SCAN+rVV10": -6.0, "r²SCAN": -5.7, "PBEsol": -6.3, "LDA": -6.7}, "r²SCAN+rVV10": {"anions'_mean_travel_against_the_cations_A": 0.894, "effective_charge_of_an_anion_over_that_travel_e": -3.09, "images": {"charge_switched_uC_per_cm2": [0.0, 8.0, 18.4, 30.7, 45.9, 65.7, 89.6, 120.1, 142.4, 158.5, 171.4, 181.9, 190.0], "energy_meV_per_formula_unit": [0.0, 5.5, 20.6, 40.3, 60.4, 77.4, 84.0, 73.8, 53.8, 32.9, 13.6, -0.7, -6.0], "largest_force_left_eV_per_A": 0.04}}, "top": {"r²SCAN+rVV10": {"a_A": 3.333, "c_A": 4.374, "c_over_a": 1.312, "mean_u": 0.4947, "least_and_most_buckling_of_a_column_A": [0.0, 0.04], "volume_per_cation_site_A3": 21.04, "by_element": {"Al": {"coordination": 4.1, "bond_A": 1.921, "bader_charge_e": 2.52}, "Mg": {"coordination": 4.5, "bond_A": 2.063, "bader_charge_e": 1.7}, "Hf": {"coordination": 4.6, "bond_A": 2.062, "bader_charge_e": 2.33}, "N": {"coordination": 4.2, "bond_A": 1.962, "bader_charge_e": -2.35}}, "mean_stress_in_the_plane_GPa": -9.7}, "gap_eV": {"r²SCAN+rVV10": 1.33, "HSE06": 2.05}}}}, "lowest_free_path_found": {"search": "PET-MAD relaxed 10 paths, towards 1 reversed state. The one that was kept, by its r²SCAN+rVV10 top, began as the route by the layered hexagonal structure, taken by single columns. It has 16 high summits in PET-MAD, of which r²SCAN+rVV10 refined 1.", "barrier_meV_per_formula_unit": {"r²SCAN+rVV10": 46.6, "r²SCAN": 46.6, "PBEsol": 42.4, "LDA": 41.7, "HSE06": 46.0}, "r²SCAN+rVV10": {"barrier_eV_per_cell": 2.24, "barrier_over_the_lowest_uniform_one": 0.55, "columns_at_the_top": {"under a fifth of the way": 16, "on their way": 1, "over four fifths of the way": 7}}, "top": {"r²SCAN+rVV10": {"a_A": 3.333, "c_A": 4.799, "c_over_a": 1.44, "mean_u": 0.4635, "least_and_most_buckling_of_a_column_A": [-0.52, 0.53], "volume_per_cation_site_A3": 23.08, "by_element": {"Al": {"coordination": 3.9, "bond_A": 1.915, "bader_charge_e": 2.5}, "Mg": {"coordination": 4.1, "bond_A": 2.088, "bader_charge_e": 1.7}, "Hf": {"coordination": 4.2, "bond_A": 2.079, "bader_charge_e": 2.35}, "N": {"coordination": 3.8, "bond_A": 1.957, "bader_charge_e": -2.34}}, "mean_stress_in_the_plane_GPa": 5.5}, "gap_eV": {"r²SCAN+rVV10": 2.12, "HSE06": 2.89}}}, "changes": {"from": "AlN with Mg on 16.7% of the cation sites and Hf on 16.7% of the cation sites, as a (0001) film at 0% biaxial strain", "the barrier to uniform reversal by the layered hexagonal structure, in meV per formula unit": {"r²SCAN+rVV10": -170.5, "r²SCAN": -169.4, "PBEsol": -162.6, "LDA": -167.2, "HSE06": -167.9, "methods_agree_on_the_sign": "yes"}, "the barrier on the lowest free path found, in meV per formula unit": {"r²SCAN+rVV10": -17.8, "r²SCAN": -15.4, "PBEsol": -20.6, "LDA": -23.1, "HSE06": -15.0, "methods_agree_on_the_sign": "yes"}, "the polarisation that reverses by the layered hexagonal structure, in μC/cm²": {"r²SCAN+rVV10": -21.4, "r²SCAN": -20.3, "PBEsol": -23.5, "LDA": -25.0, "methods_agree_on_the_sign": "yes"}}, "r²SCAN+rVV10_structure_at_the_top_by_the_layered_hexagonal_structure": {"cell_A": [[9.999, 0.0, 0.0], [0.0, 11.546, 0.0], [0.0, 0.0, 8.749]], "fractional_positions": {"Al": "0.9958 0.0108 0.9782; 0.1636 0.2455 0.9815; 0.9996 0.1633 0.2325; 0.9903 0.0048 0.4783; 0.1616 0.2460 0.4758; 0.9991 0.1683 0.7245; 0.1621 0.4095 0.7256; 0.9948 0.6728 0.2311; 0.1660 0.9338 0.2299; 0.9946 0.4991 0.4823; 0.9899 0.6687 0.7241; 0.1643 0.9324 0.7261; 0.3304 0.1657 0.2366; 0.5019 0.4065 0.2314; 0.5046 0.2437 0.4865; 0.3367 0.4956 0.9700; 0.5068 0.7506 0.9534; 0.5005 0.9239 0.2245; 0.5116 0.7560 0.5026; 0.5018 0.9200 0.7330; 0.8329 0.2418 0.9672; 0.6666 0.1575 0.2334; 0.6698 0.9945 0.4788; 0.8305 0.2415 0.4907; 0.6695 0.1580 0.7247; 0.8321 0.4107 0.7237; 0.6632 0.4994 0.9571; 0.8356 0.9243 0.2152; 0.6692 0.5004 0.5006; 0.8299 0.7586 0.4866; 0.6752 0.6686 0.7311; 0.8349 0.9225 0.7413", "Mg": "0.1663 0.4094 0.2302; 0.3364 0.0016 0.9755; 0.3411 0.0040 0.4802; 0.3272 0.1640 0.7200; 0.5056 0.4128 0.7267; 0.3379 0.6678 0.7294; 0.6666 0.9953 0.9782; 0.8299 0.7591 0.9696", "Hf": "0.0005 0.4967 0.9733; 0.1649 0.7621 0.9690; 0.1614 0.7589 0.4839; 0.5007 0.2473 0.9680; 0.3411 0.6671 0.2221; 0.3344 0.4906 0.4889; 0.8275 0.4068 0.2355; 0.6717 0.6686 0.2238", "N": "0.9985 0.0042 0.2273; 0.1601 0.2390 0.2282; 0.9945 0.1674 0.4775; 0.1506 0.4134 0.4798; 0.9981 0.0062 0.7231; 0.1525 0.2531 0.7230; 0.9974 0.1725 0.9735; 0.1756 0.4121 0.9707; 0.9940 0.5107 0.2269; 0.1589 0.7575 0.2253; 0.9878 0.6622 0.4772; 0.1527 0.9278 0.4719; 0.9952 0.5008 0.7241; 0.1522 0.7582 0.7244; 0.9973 0.6682 0.9728; 0.1535 0.9307 0.9779; 0.3348 0.0010 0.2292; 0.5057 0.2455 0.2300; 0.3331 0.1841 0.4664; 0.5157 0.4103 0.4731; 0.3334 0.9883 0.7230; 0.5122 0.2411 0.7236; 0.3234 0.1730 0.9849; 0.5017 0.4250 0.9789; 0.3442 0.4928 0.2245; 0.5056 0.7608 0.2248; 0.3448 0.6717 0.4745; 0.5126 0.9103 0.4750; 0.3233 0.4932 0.7248; 0.5152 0.7511 0.7256; 0.3416 0.6626 0.9760; 0.5002 0.9045 0.9757; 0.6682 0.9976 0.2343; 0.8320 0.2350 0.2283; 0.6692 0.1622 0.4755; 0.8320 0.4127 0.4817; 0.6698 0.9976 0.7172; 0.8317 0.2483 0.7229; 0.6773 0.1655 0.9766; 0.8220 0.4075 0.9722; 0.6566 0.4928 0.2258; 0.8427 0.7601 0.2329; 0.6701 0.6638 0.4790; 0.8359 0.9178 0.4753; 0.6805 0.5051 0.7256; 0.8336 0.7543 0.7178; 0.6628 0.6595 0.9730; 0.8452 0.9254 0.9747"}}, "run_times": ["one route's r²SCAN+rVV10 relaxations and elastic bands in our DFT code, with starts and steps from PET-MAD (96 atoms): 577 s on 8 vCPUs (AMD EPYC 9755).", "a search for paths with PET-MAD, and its r²SCAN+rVV10 saddles in our DFT code, 2 runs (96 atoms): 2,953 to 4,424 s each on 16 vCPUs (AMD EPYC 9755, Intel Xeon 6975P-C).", "r²SCAN+rVV10 single points in our DFT code, with a search for lower electronic states and Bader charges (96 atoms): 807 s on 8 vCPUs (AMD EPYC 9755).", "the phases, bands and saddle relaxed again in r²SCAN, in our DFT code, with steps from PET-MAD (96 atoms): 699 s on 8 vCPUs (AMD EPYC 9755).", "r²SCAN single points in our DFT code, with a search for lower electronic states (96 atoms): 366 s on 8 vCPUs (AMD EPYC 9755).", "the phases, bands and saddle relaxed again in PBEsol, in our DFT code, with steps from PET-MAD (96 atoms): 374 s on 8 vCPUs (AMD EPYC 9755).", "PBEsol single points in our DFT code, with a search for lower electronic states (96 atoms): 58 s on 8 vCPUs (AMD EPYC 9755).", "the phases, bands and saddle relaxed again in LDA, in our DFT code, with steps from PET-MAD (96 atoms): 442 s on 8 vCPUs (AMD EPYC 9755).", "LDA single points in our DFT code, with a search for lower electronic states (96 atoms): 48 s on 8 vCPUs (AMD EPYC 9755).", "HSE06 single points in our DFT code, with a search for lower electronic states (96 atoms): 59 s on one H100.", "r²SCAN+rVV10 single points in our DFT code, with a search for lower electronic states and Berry phases (96 atoms): 551 s on 8 vCPUs (AMD EPYC 9755).", "r²SCAN single points in our DFT code, with a search for lower electronic states and Berry phases (96 atoms): 575 s on 8 vCPUs (AMD EPYC 9755).", "PBEsol single points in our DFT code, with a search for lower electronic states and Berry phases (96 atoms): 127 s on 8 vCPUs (AMD EPYC 9755).", "LDA single points in our DFT code, with a search for lower electronic states and Berry phases (96 atoms): 106 s on 8 vCPUs (AMD EPYC 9755)."]}